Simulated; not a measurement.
{"formula": "Co5IrPt6", "space_group": "Immm", "property": "electric field gradients and quadrupole couplings", "method": {"name": "r²SCAN", "program": "dft", "known_error": "These runs use the DFT code's usual PAW data, as the ground state did."}, "notes": ["The gradients are for atoms at rest. Vzz is the tensor's principal value of largest size. A coupling is the size of eQVzz/h, for the isotope's tabulated quadrupole moment Q (Stone, IAEA, INDC(NDS)-0833, 2021). A site's number counts its element's sites in the structure's order.", "Spin–orbit coupling is left out, which can move the gradients at and beside Ir and Pt. In our tests it moved some heavy elements' by next to nothing, and Bi's in Bi₂Se₃ by over half.", "The gradients are those of the magnetic state, whose order, uneven filling of the orbitals or slight distortion can give a site a gradient or an asymmetry that the structure's symmetry forbids. Where it makes a site's atoms differ, the largest is given. An NQR line leaves out the hyperfine field of that order, which would split it.", "The remaining notes are on the crystal's structure and ground state.", "r²SCAN puts the magnetic metals Cr, Fe and Co too low in energy beside many of their compounds, so one that has been made can seem unstable, most of all where that element is among its competing phases.", "The magnetic orders were compared without spin–orbit coupling, which is strong on Ir, and can change which is lowest.", "r²SCAN can give a metal moments that are too large, or that the real one lacks, and can choose the wrong order."], "values": {"sites": {"Co1": {"Vzz_1e21_V_per_m2": -2.51, "asymmetry": 0.54, "isotope": "59Co", "quadrupole_coupling_size_MHz": 25.5, "highest_NQR_line_MHz": 5.29}, "Co2": {"Vzz_1e21_V_per_m2": -4.52, "asymmetry": 0.32, "isotope": "59Co", "quadrupole_coupling_size_MHz": 45.9, "highest_NQR_line_MHz": 9.73}, "Co3": {"Vzz_1e21_V_per_m2": -5.71, "asymmetry": 0.43, "isotope": "59Co", "quadrupole_coupling_size_MHz": 58.0, "highest_NQR_line_MHz": 12.2}, "Ir": {"Vzz_1e21_V_per_m2": 5.61, "asymmetry": 0.49, "Vzz_axis": "along a", "isotope": "191Ir", "quadrupole_coupling_size_MHz": 111, "highest_NQR_line_MHz": 57.5}, "Pt1": {"Vzz_1e21_V_per_m2": -4.14, "asymmetry": 0.68}, "Pt2": {"Vzz_1e21_V_per_m2": 3.79, "asymmetry": 0.71}}}, "structure": {"cell": {"a": 3.822, "b": 7.585, "c": 11.335}, "sites": [["Co", "2a", 0, 0, 0], ["Co", "4i", 0, 0, 0.3353], ["Co", "4j", 0.5, 0, 0.1666], ["Ir", "2d", 0.5, 0, 0.5], ["Pt", "4h", 0, 0.2571, 0.5], ["Pt", "8l", 0, 0.2446, 0.168]], "relaxed_in": "r²SCAN", "starting_structure": "a calculated one from the Alexandria database"}, "ground_state": {"method": "r²SCAN", "program": "dft", "energy_above_hull_meV_per_atom": 30, "magnetic_order": "ferromagnetic"}, "notes_on_the_results": {"notes": ["By Löwdin's projections in the DFT code, Ir's d orbitals hold 8.03 electrons, and dxy + dx²−y² − (dxz + dyz)/2 − dz² is −0.01, with z along the axis of Vzz. These counts move charge from anions to cations, so they compare only between sites with like neighbours, and to about 0.03 electron. A positive imbalance makes Vzz more positive, but uneven p orbitals, which aren't counted, often outweigh it.", "The gradient at Pt1 and Pt2 is what is left of large parts that cancel.", "The gradient at Ir is less sure than the known error says.", "At Co1, Co2, Co3, Pt1 and Pt2, a coarser mesh of k-points may change the gradient by up to a quarter, or by 0.04 × 10²¹ V/m² where it is small.", "We haven't compared a gradient at Pt1 and Pt2 with measurement, so the known error doesn't cover it."]}, "run_times": {"this_property": ["r²SCAN single point with electric field gradients (12 atoms, 1,152 k-points, spin-polarised): 90 s on 16 vCPUs (Intel Xeon).", "r²SCAN single point with electric field gradients on a coarser k-mesh as a check (12 atoms, 540 k-points, spin-polarised): 58 s on 16 vCPUs (Intel Xeon).", "r²SCAN single point (12 atoms, 648 k-points, spin-polarised): 1.8 min on 16 vCPUs (Intel Xeon).", "Together these used 69 vCPU-minutes."]}}